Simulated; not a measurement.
{"formula": "AlP", "space_group": "F-43m", "property": "an insulator's optical gap, which is its quasiparticle gap less the exciton's binding", "method": {"name": "G₀W₀ with the Wannier–Mott model, starting from the crystal as relaxed in r²SCAN", "program": "dft", "as_run": ["Optical gap by G₀W₀, with the Wannier–Mott model in place of the Bethe–Salpeter equation, in the DFT code, from r²SCAN's states on its structure from r²SCAN. Spin–orbit coupling, phonons and the ions' screening are left out."], "by_quantity": ["optical gap: G₀W₀ and the Wannier–Mott model, for the lowest exciton, which may be dark or indirect; estimated for the indirect exciton, with the direct one at 4.43 eV, and with the binding by the Wannier–Mott model"], "in_general": "The lowest singlet exciton's binding energy is taken off G₀W₀'s gap from r²SCAN, which copper can make 1 eV too low. Spin–orbit coupling, phonons and the ions' screening are left out. The result missed 45 measured optical gaps above 3 eV by 0.4 eV on average, against HSE06's 0.8. It was 0.3 eV too high in d⁰ and f⁰ oxides under 5 eV, probably partly because our basis is incomplete, and averaged 0.3 too low above 5 eV. The DFT code calculates the quasiparticle levels and solves the equation. Our own scripts extrapolate both in k-points and basis, subtract the binding from the gap, and use the Wannier–Mott formula for an exciton that is too wide.", "caveats": ["No parameter was fitted to measurement, but r²SCAN is G₀W₀'s usual start here because it came nearest to measured gaps in tests, which may have included this crystal."]}, "notes": ["Optical gap by G₀W₀, with the Wannier–Mott model in place of the Bethe–Salpeter equation, in the DFT code, from r²SCAN's states on its structure from r²SCAN. Spin–orbit coupling, phonons and the ions' screening are left out."], "values": {"optical_gap_by_G₀W₀_and_the_Wannier–Mott_model_in_eV": "2.62 (estimated for the indirect exciton, with the direct one at 4.43 eV, and with the binding by the Wannier–Mott model)", "energy_of_the_lowest_direct_exciton_by_G₀W₀_and_the_Wannier–Mott_model_in_eV": 4.43, "excess_of_the_least_direct_gap_over_the_band_gap_by_G₀W₀_before_the_exciton_in_eV": 1.81, "binding_energy_of_the_exciton_that_the_optical_gap_counts_in_eV": "0.03 (by the Wannier–Mott model)", "band_gap_by_G₀W₀_before_the_exciton_in_eV": 2.65, "is_found_to_have_a_dark_or_weak_lowest_exciton_with_no_bright_line_within_0.4_eV_(counted_as_no_if_its_brightness_isn't_calculated)": false}, "structure": {"cell": {"a": 5.479}, "sites": [["Al", "4a", 0, 0, 0], ["P", "4c", 0.25, 0.25, 0.25]], "relaxed_in": "r²SCAN", "starting_structure": "a measured one from the Crystallography Open Database"}, "notes_on_the_results": {"notes": ["Band gap by G₀W₀: 2.65 eV, indirect, from Γ to X. The least direct gap is 4.46 eV, at Γ.", "The bands' curvature at r²SCAN's least direct gap suggests an exciton with a radius of 30 Å, too wide for the equation's k-meshes, so the equation wasn't tried. The Wannier–Mott model stands in, with r²SCAN's masses and an electronic permittivity of 7.32 by perturbation theory. It gives a binding energy of 0.03 eV. The exciton's brightness isn't calculated.", "Optical gap: 2.62 eV, with a numerical error of about 0.06 eV. That is an estimate of the indirect exciton's energy. Only the direct exciton is calculated, which lies at 4.43 eV, and the indirect one is taken to be bound as strongly. Light makes an indirect exciton only with a phonon, so absorption begins weakly."], "on_the_method": {"caveats": ["The bands' curvature at r²SCAN's least direct gap suggests an exciton with a radius of 30 Å, too wide for the equation's k-meshes, so the equation wasn't tried. The Wannier–Mott model stands in, with r²SCAN's masses and an electronic permittivity of 7.32 by perturbation theory. It gives a binding energy of 0.03 eV.", "Optical gap: 2.62 eV, with a numerical error of about 0.06 eV. That is an estimate of the indirect exciton's energy."], "uncertainty_of_the_calculation": {"optical gap": "0.06 eV"}}}, "run_times": {"this_calculation": ["G₀W₀@r²SCAN quasiparticle energies with their ground state, 7 runs (2 atoms): from 2 s (2×2×2 k-mesh, 97 bands, 100 eV screening cutoff) to 2.3 min (2×2×2 k-mesh, 1,380 bands, 600 eV screening cutoff) on 4 vCPUs, summing to 4.5 min.", "r²SCAN single point with band energies, 3 runs (2 atoms): from 1 s (6×6×6 k-mesh, bands at 9 k-points) to 2 s (1,024 k-points, bands at 53 k-points) on 4 vCPUs, summing to 4 s.", "r²SCAN DFPT permittivity and Born charges with their ground state (2 atoms, 7×7×7 k-mesh, 8×8×8 k-mesh for the field's response in a reduced basis, 12×12×12 k-mesh for the sum of the electric susceptibility): 11 s on 4 vCPUs (Intel Xeon).", "Together these used 19 vCPU-minutes."]}}